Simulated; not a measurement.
{"formula": "DyCrTeO6", "space_group": "P-31c", "property": "refractive index and optical absorption", "method": {"name": "r²SCAN+U by independent particles, moved to HSE06's gap, without excitons, local fields, phonons or spin–orbit coupling", "program": "our DFT code", "known_error": "We have no test on magnets or with 4f electrons held in the core, and in our tests on 54 other crystals with direct gaps over 1.2 eV, it missed the refractive index measured below the gap by 3% on average."}, "notes": ["In a magnet one shift for all transitions is crude, and those within an ion's own shell, which colour many such crystals, are missing. If p, d or f levels of Te form a band edge, spin–orbit coupling mixes them, which can brighten a weak or forbidden transition, though not one that parity forbids, and can shrink the spread between polarisations. The 4f electrons of Dy are held in the core, so every transition from or to them is missing, and the real crystal can absorb light below these onsets.", "The onsets share the error of HSE06's gap. In our tests on 44 magnetic insulators of 3d metals, HSE06 missed the measured gap, mostly an edge of absorption, by 0.7 eV on average, and was usually too wide.", "The remaining notes are on the crystal's structure and ground state.", "Dy is calculated as trivalent, with its 4f electrons held in the core, so their moment and levels are left out. Its PAW file is pslibrary's, regenerated with an added f projector that was set by agreement with VASP.", "In our tests on oxides, the gap in r²SCAN with a U missed measured ones by 0.5 eV on average, and was about as often too wide as too narrow.", "The ground state's values with spin–orbit coupling are our DFT code's without it, plus the changes that VASP finds in r²SCAN+U, since our DFT code can't add it with our PAW files that hold 4f electrons in the core.", "r²SCAN+U can choose the wrong magnetic order, or give one to a crystal that really has none."], "caution": "Some of these results are doubtful; see the notes after them.", "values": {"refractive_index_at_long_wavelengths": 1.94, "electronic_permittivity": 3.76, "refractive_index_at_589_nm": 1.97, "refractive_index_at_589_nm_by_polarisation": {"across c": 2.0, "along c": 1.91}, "birefringence_at_long_wavelengths": 0.083, "birefringence_at_589_nm": 0.092, "abbe_number": 40, "onset_of_direct_absorption_at_1_per_μm_eV": 4.79, "onset_above_band_gap_eV": 0.31, "onset_of_direct_absorption_at_10_per_μm_eV": 4.98, "direct_absorption_at_589_nm_per_μm": 0, "efficiency_of_an_ideal_solar_cell_0.5_μm_thick_by_direct_absorption_percent": 0.0}, "structure": {"cell": {"a": 5.119, "c": 9.716}, "sites": [["Dy", "2b", 0, 0, 0], ["Cr", "2c", "1/3", "2/3", 0.25], ["Te", "2d", "2/3", "1/3", 0.25], ["O", "12i", 0.009, 0.3653, 0.6401]], "relaxed_in": "r²SCAN+U (U = 1 eV on Cr)", "starting_structure": "a calculated one from the Materials Project"}, "ground_state": {"method": "r²SCAN+U", "program": "our DFT code", "energy_above_hull_meV_per_atom": 0, "magnetic_order_without_4f_moments": "antiferromagnetic"}, "notes_on_the_results": {"notes": ["Every transition is moved up by 1.31 eV, which makes the least direct gap 4.66 eV, as in HSE06. The band gap in HSE06 is 4.48 eV, and without phonons nothing is absorbed between the two.", "The transition across r²SCAN+U's least direct gap is weak: its Kane energy 2|p|²/m is 0.01 eV, as a mean over polarisations (0.02 across c and 0.00 along c). That is summed over the 2 transitions within about 0.03 eV of the lowest. The first transition at that point whose mean Kane energy is 1 eV or more lies 1.29 eV higher.", "Some polarisation reaches 1 per μm at 4.73 eV, and at 4.97 eV all of them do, a spread of 0.24 eV. By axis, it is first reached at 4.76 eV across c and 4.97 eV along c.", "Up to 12 eV, the mean ε₂, smoothed, has peaks of 0.78 at 5.1 eV, 4.2 at 8.0 eV, 3.9 at 9.3 eV and 5.4 at 11.2 eV.", "The order of its spins splits polarisations that the given structure makes alike, so the spread of the onsets is unsure, and the birefringence may owe something to that order.", "The remaining notes are on the crystal's structure and ground state.", "Learned potentials relaxed some other structures of this formula and put them higher, and DFT didn't calculate them, so one may still be lower."]}, "run_times": {"this_property": ["Our DFT code, HSE06 single point with band energies (36 atoms, 18 k-points, bands at 6 k-points, spin-polarised): 17 min on 16 vCPUs (AMD EPYC).", "Our DFT code, r²SCAN+U single point with independent-particle optics, 2 runs (36 atoms, 128 k-points, spin-polarised): 2.0 min (1 k-point for the optics, 94 empty bands) and 96 min (139 empty bands) on 16 vCPUs (AMD EPYC).", "Together these used 31 vCPU-hours."]}}